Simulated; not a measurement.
{"material": "amorphous SiO₂/largely crystalline HfO₂ with an oxide layer of Cs", "family": "dipole layers between amorphous silica and largely crystalline hafnia", "design": {"dopant": "Cs", "codopant": null, "share": 50}, "added_cations_1e14_per_cm2": {"Cs": 7.26}, "method": "Learned potentials made this structure. NEP89 quenched the two films, and PET-MAD relaxed them, and then, with every mass set to 25 u, melted the middle of the stack at 5000 K, held it at 3200 K for 4.5 ps, cooled it to 1400 K in 9 ps and then to 100 K, and relaxed it. r²SCAN at 500 eV (PAW, Γ point, dipole correction) then relaxed it for up to 12 steps, towards 0.12 eV/Å. Atoms tagged 0 stayed where the potentials put them, and those tagged 2 moved as one body. The undoped stacks' and crystalline oxides' values were calculated beforehand in the DFT code, with the same PAW files. A threshold shift is the vacuum step of a blank, which is the same stack with a layer of HfO₂, less this stack's.", "check_against_measurements": "This method missed its check: for six elements, differences between mean shifts were 0.32 V off, where 0.25 was allowed and predicting no change gives 0.44. That supports a large change's direction, and not its size. The other quantities are unchecked. No measured shift was compared for Cs.", "limits": "There is no silicon channel, gate metal or fixed charge, and the layer was put at the interface by hand. The potentials have no explicit long-range electrostatics. PET-MAD's energies favour large dipoles more than r²SCAN's do, so it probably exaggerates differences between layers. The slab's free faces can set its gap. The melt's height is fixed by an assumed volume for each oxide, which the added thickness mostly repeats.", "note": "This is one small glass. Its step scatters from glass to glass by 0.6 to 1.2 V, depending on the layer, so only the mean of many is a prediction. A state's shares are as the DFT code divides it among the atoms, and another division would give other shares.", "zero_of_the_shifts": "The blank only adds HfO₂ to HfO₂, which should shift nothing, yet its vacuum step lies 0.26 ± 0.05 V from that of the stack with no layer, for an unknown cause. So the zero of these shifts is unsure by about that much, and those from the blank were mostly more negative than the measured ones.", "threshold_shift_of_all_cells_V": {"mean": -2.41, "standard_error": 0.131, "cells": 118, "mean_from_the_stack_with_no_layer": -2.133}, "r2SCAN": {"vacuum_step_hafnia_less_silica_eV": 0.929, "slab_gap_eV": 2.809, "highest_filled_state_shares": {"O": 0.92, "Si": 0.0, "Hf": 0.05, "Cs": 0.03}, "lowest_empty_state_shares": {"O": 0.67, "Si": 0.25, "Hf": 0.0, "Cs": 0.08}, "threshold_shift_V": -2.352, "largest_force_left_eV_per_angstrom": 0.183, "dopants": {"Cs": {"effective_coordination_number": 4.27, "oxygen_bond_angstrom": 2.959, "share_of_its_oxygens_on_Si": 0.32, "share_of_its_oxygens_on_Hf": 0.68}}, "Si_O_Si_bridges": 47, "oxygens_on_one_Si": 2, "O_O_bonds": 0}, "structure_from_the_learned_potentials": {"cell_angstrom": [10.5, 10.5, 31.0], "elements": "O O Si O O O O O O Si Si O Si Si Si O O O Si O O O Si O O O Si Si O O Si O O O Si O Si O O Si O O O O O Si O Si O Si Si O O Si Si Si O O O O O Si O O O O Si Si O O O O Hf Hf O Hf O O Hf O Hf O O Hf Hf O Hf O Hf O O O O O O Hf O O O O O Hf O Hf O O Hf Hf O O Hf O O O O O O O O O Hf O O O O Hf O O Hf Hf Hf O O Hf O Hf Hf O O O O O Hf O Cs Cs Cs O Cs O O Cs O Cs Cs Cs", "tags": "100001000111110101000100000111101001000111011101100111001001000100101010111212121111222121222211111122111121212122212122121122121111222222221122111111111111", "positions_angstrom": [[5.327, 4.541, 10.419], [2.27, 1.735, 8.625], [4.449, 5.534, 6.428], [8.019, 7.15, 5.435], [8.524, 3.012, 6.66], [9.978, 5.255, 10.623], [5.318, 6.712, 5.687], [0.569, 9.319, 8.875], [6.514, 10.289, 7.925], [2.917, 0.77, 9.744], [0.817, 7.915, 12.503], [5.775, 8.508, 9.894], [10.252, 2.512, 13.033], [1.898, 0.37, 12.478], [6.81, 8.898, 8.743], [8.536, 2.209, 13.165], [5.598, 1.404, 6.062], [8.317, 9.065, 9.387], [6.651, 0.181, 6.327], [6.735, 7.722, 7.633], [9.37, 0.597, 8.079], [5.32, 9.512, 12.173], [8.494, 4.187, 7.772], [1.124, 5.967, 8.551], [9.398, 8.479, 7.126], [2.342, 7.92, 7.404], [1.857, 1.486, 7.037], [9.513, 3.701, 10.414], [4.36, 1.038, 10.482], [4.118, 5.267, 12.634], [7.293, 2.744, 12.234], [7.057, 4.287, 8.472], [3.481, 0.767, 12.93], [2.818, 5.676, 6.334], [5.484, 4.293, 8.817], [0.114, 3.579, 14.103], [4.62, 2.615, 6.56], [8.17, 0.663, 5.89], [8.886, 5.684, 7.356], [5.248, 8.079, 11.33], [1.72, 9.292, 12.694], [3.74, 7.507, 11.307], [1.88, 10.378, 6.806], [1.932, 6.772, 13.09], [10.423, 2.819, 11.418], [0.836, 6.043, 10.153], [4.791, 5.529, 8.023], [2.964, 6.221, 11.966], [6.113, 6.752, 11.886], [1.972, 9.331, 8.039], [1.638, 6.504, 7.084], [7.974, 3.259, 10.854], [0.682, 1.134, 13.254], [5.574, 5.174, 11.887], [9.27, 1.555, 6.756], [6.573, 7.714, 6.013], [0.721, 7.496, 10.902], [0.367, 1.914, 6.478], [4.869, 4.063, 5.828], [6.134, 1.553, 12.312], [4.868, 2.918, 8.162], [9.285, 6.987, 6.474], [3.149, 9.836, 9.031], [6.511, 4.128, 12.751], [9.59, 3.572, 8.8], [6.321, 9.27, 5.54], [4.827, 0.59, 11.97], [9.541, 9.507, 8.382], [1.814, 0.74, 10.921], [3.066, 2.214, 6.24], [2.171, 5.372, 10.845], [0.346, 6.641, 6.082], [4.708, 10.224, 21.38], [8.261, 2.055, 21.419], [8.024, 9.469, 20.023], [3.087, 0.717, 24.028], [6.539, 0.906, 21.837], [8.337, 9.809, 23.549], [4.837, 6.958, 21.475], [6.586, 7.404, 25.562], [10.372, 6.748, 18.532], [7.185, 0.026, 17.034], [9.919, 4.902, 19.276], [6.878, 0.402, 18.87], [10.086, 5.965, 24.039], [3.083, 4.59, 25.513], [8.34, 3.3, 25.135], [5.074, 10.19, 19.456], [4.838, 8.552, 25.133], [9.925, 3.301, 21.496], [1.338, 7.081, 23.747], [4.835, 1.835, 23.742], [4.837, 7.083, 23.744], [3.085, 9.841, 25.496], [4.724, 5.896, 19.792], [8.083, 8.06, 21.477], [10.212, 8.721, 21.412], [10.182, 6.234, 22.002], [6.063, 8.599, 21.49], [9.573, 6.912, 16.812], [10.085, 7.403, 25.562], [3.087, 5.964, 24.039], [3.062, 0.939, 21.856], [1.482, 7.677, 21.66], [1.567, 5.678, 17.749], [8.53, 6.887, 19.942], [6.586, 5.967, 24.036], [2.707, 5.165, 19.308], [10.091, 2.15, 25.556], [1.579, 6.881, 19.92], [8.337, 8.554, 25.134], [3.402, 8.59, 21.379], [8.342, 4.559, 23.556], [1.341, 1.834, 23.737], [1.332, 9.806, 23.549], [6.815, 4.663, 17.471], [6.589, 9.846, 25.505], [2.116, 3.606, 20.344], [4.842, 9.807, 23.55], [10.092, 4.593, 25.513], [10.014, 10.155, 19.985], [3.087, 2.147, 25.562], [3.958, 4.061, 18.157], [0.967, 1.064, 19.775], [4.832, 4.557, 23.556], [4.836, 3.3, 25.137], [8.634, 1.333, 19.597], [6.587, 4.593, 25.507], [1.246, 2.174, 21.364], [5.852, 4.107, 18.968], [8.942, 5.044, 20.921], [9.977, 0.847, 21.916], [8.335, 7.084, 23.745], [10.089, 0.715, 24.029], [6.587, 2.153, 25.558], [1.337, 8.55, 25.133], [6.587, 0.718, 24.03], [3.089, 7.401, 25.565], [10.086, 9.844, 25.504], [8.338, 1.834, 23.742], [7.356, 3.728, 20.595], [0.098, 8.883, 18.62], [1.34, 3.299, 25.135], [1.337, 4.555, 23.554], [7.987, 9.736, 14.282], [6.112, 2.458, 15.781], [2.552, 4.619, 15.392], [6.791, 6.259, 21.914], [6.728, 7.532, 17.661], [3.018, 6.152, 21.988], [5.985, 2.166, 18.647], [9.689, 3.01, 17.411], [10.014, 7.986, 13.352], [1.089, 8.72, 15.933], [8.685, 5.689, 14.541], [3.153, 1.258, 18.093]]}, "structure_after_r2SCAN": {"cell_angstrom": [10.5, 10.5, 31.0], "elements": "O O Si O O O O O O Si Si O Si Si Si O O O Si O O O Si O O O Si Si O O Si O O O Si O Si O O Si O O O O O Si O Si O Si Si O O Si Si Si O O O O O Si O O O O Si Si O O O O Hf Hf O Hf O O Hf O Hf O O Hf Hf O Hf O Hf O O O O O O Hf O O O O O Hf O Hf O O Hf Hf O O Hf O O O O O O O O O Hf O O O O Hf O O Hf Hf Hf O O Hf O Hf Hf O O O O O Hf O Cs Cs Cs O Cs O O Cs O Cs Cs Cs", "tags": "100001000111110101000100000111101001000111011101100111001001000100101010111212121111222121222211111122111121212122212122121122121111222222221122111111111111", "positions_angstrom": [[5.327, 4.536, 10.403], [2.27, 1.735, 8.625], [4.449, 5.534, 6.428], [8.019, 7.15, 5.435], [8.524, 3.012, 6.66], [9.975, 5.27, 10.602], [5.318, 6.712, 5.687], [0.569, 9.319, 8.875], [6.514, 10.289, 7.925], [2.94, 0.777, 9.751], [0.902, 7.976, 12.518], [5.795, 8.499, 9.888], [10.269, 2.517, 13.026], [1.957, 0.416, 12.485], [6.81, 8.898, 8.743], [8.577, 2.196, 13.127], [5.598, 1.404, 6.062], [8.321, 9.059, 9.369], [6.651, 0.181, 6.327], [6.735, 7.722, 7.633], [9.37, 0.597, 8.079], [5.283, 9.501, 12.145], [8.494, 4.187, 7.772], [1.124, 5.967, 8.551], [9.398, 8.479, 7.126], [2.342, 7.92, 7.404], [1.857, 1.486, 7.037], [9.531, 3.703, 10.421], [4.391, 1.032, 10.454], [4.135, 5.239, 12.62], [7.331, 2.718, 12.22], [7.057, 4.287, 8.472], [3.531, 0.838, 12.914], [2.818, 5.676, 6.334], [5.484, 4.293, 8.817], [0.1, 3.609, 14.081], [4.62, 2.615, 6.56], [8.17, 0.663, 5.89], [8.886, 5.684, 7.356], [5.263, 8.067, 11.33], [1.848, 9.326, 12.646], [3.772, 7.455, 11.237], [1.88, 10.378, 6.806], [1.997, 6.807, 13.071], [10.463, 2.839, 11.407], [0.846, 6.054, 10.173], [4.791, 5.529, 8.023], [2.994, 6.204, 11.952], [6.131, 6.736, 11.868], [1.972, 9.331, 8.039], [1.638, 6.504, 7.084], [7.999, 3.251, 10.833], [0.742, 1.172, 13.254], [5.59, 5.16, 11.88], [9.27, 1.555, 6.756], [6.573, 7.714, 6.013], [0.75, 7.508, 10.911], [0.367, 1.914, 6.478], [4.869, 4.063, 5.828], [6.167, 1.55, 12.255], [4.868, 2.918, 8.162], [9.285, 6.987, 6.474], [3.149, 9.836, 9.031], [6.534, 4.11, 12.707], [9.59, 3.572, 8.8], [6.321, 9.27, 5.54], [4.861, 0.595, 11.956], [9.541, 9.507, 8.382], [1.843, 0.775, 10.92], [3.066, 2.214, 6.24], [2.167, 5.356, 10.848], [0.346, 6.641, 6.082], [3.681, 10.578, 21.115], [7.225, 2.394, 21.14], [7.007, 9.835, 19.788], [2.052, 1.028, 23.732], [5.492, 1.246, 21.528], [7.302, 10.12, 23.253], [3.842, 7.314, 21.209], [5.55, 7.715, 25.267], [9.338, 7.135, 18.305], [6.149, 0.259, 16.834], [8.862, 5.274, 18.977], [5.834, 0.718, 18.637], [9.051, 6.276, 23.743], [2.048, 4.901, 25.217], [7.305, 3.611, 24.84], [4.011, 10.509, 19.184], [3.803, 8.862, 24.838], [8.859, 3.654, 21.208], [0.303, 7.392, 23.451], [3.8, 2.146, 23.447], [3.802, 7.394, 23.449], [2.05, 10.152, 25.2], [3.724, 6.308, 19.502], [7.079, 8.408, 21.221], [9.229, 9.09, 21.08], [9.103, 6.601, 21.707], [5.056, 8.946, 21.21], [8.656, 7.28, 16.544], [9.05, 7.714, 25.266], [2.052, 6.275, 23.744], [2.03, 1.281, 21.563], [0.477, 8.083, 21.416], [0.636, 6.005, 17.568], [7.523, 7.269, 19.645], [5.551, 6.278, 23.74], [1.677, 5.556, 19.241], [9.056, 2.461, 25.26], [0.54, 7.363, 19.626], [7.302, 8.865, 24.838], [2.383, 8.938, 21.14], [7.307, 4.87, 23.26], [0.306, 2.145, 23.441], [0.297, 10.117, 23.253], [5.595, 5.025, 17.171], [5.554, 10.157, 25.21], [0.993, 3.987, 20.183], [3.807, 10.118, 23.254], [9.056, 4.904, 25.218], [8.984, 10.527, 19.674], [2.052, 2.458, 25.267], [2.859, 4.312, 18.158], [-0.056, 1.436, 19.499], [3.797, 4.868, 23.261], [3.801, 3.611, 24.842], [7.603, 1.689, 19.3], [5.552, 4.904, 25.212], [0.196, 2.499, 21.138], [4.798, 4.407, 18.739], [7.883, 5.389, 20.637], [8.94, 1.191, 21.622], [7.3, 7.394, 23.449], [9.054, 1.026, 23.734], [5.552, 2.464, 25.263], [0.302, 8.861, 24.838], [5.552, 1.029, 23.735], [2.054, 7.712, 25.269], [9.051, 10.155, 25.208], [7.303, 2.145, 23.447], [6.3, 4.059, 20.317], [-0.948, 9.328, 18.225], [0.304, 3.61, 24.839], [0.302, 4.866, 23.258], [8.444, 9.848, 15.367], [5.537, 2.694, 15.494], [2.277, 4.848, 15.464], [5.783, 6.587, 21.606], [5.676, 7.829, 17.382], [1.981, 6.473, 21.633], [4.983, 2.483, 18.315], [9.123, 3.297, 17.293], [10.133, 8.097, 13.398], [1.248, 8.52, 16.213], [8.651, 5.866, 14.222], [2.147, 1.611, 17.818]]}, "run_times": ["melt and quench of 2 cells with the learned potential PET-MAD, 64 runs (156 atoms): 2,062 to 5,764 s each on 4 vCPUs (AMD EPYC, Intel Xeon).", "r²SCAN relaxation, 125 runs (156 atoms): 145 to 1,074 s each on 16 vCPUs (AMD EPYC, Intel Xeon).", "HSE06 single point, 4 runs (156 atoms): 440 to 993 s each on 16 vCPUs (AMD EPYC, Intel Xeon)."]}